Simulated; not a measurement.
{"formula": "Ca3Ga4Ge2", "space_group": "C2/m", "property": "orbital make-up of the electronic states", "method": {"name": "r²SCAN, with Löwdin's projections of the states", "program": "our DFT code", "known_error": "In our tests on 61 crystals, our DFT code and VASP agreed within 0.05 eV on a centre and 1 point on a share nine times in ten, but another choice of orbitals often changes a share by 10 to 60% of itself, and typically moves a centre by 0.1 eV, or by 0.3 for an early metal's d and 0.7 for a metal's p."}, "notes": ["Our DFT code projects the states on free atoms' orbitals, made orthogonal by Löwdin's method, and our own script averages over energy, so counts and shares are approximate.", "A shell's centre is the mean energy of the middle 80% of its filled states, over all its element's atoms, and its marks are the means around their 10% and 90% points. Its count includes its share of the bonds, so a formally empty shell has one too.", "Energies are from the Fermi level, and states are counted down to −17 eV. A shell may have gaps between its marks, so its centre is a mean and needn't be a level. Weight in a distant band can pull a mark far out, and the centre too.", "Densities of states are of both spins, and are converged to about 5%, except beside narrow peaks and in dips. Those at the Fermi level are averaged over about 0.1 eV, so beside a steep edge they take in its tail.", "The rest of the states lies in shells that aren't named, such as most elements' outer s, or in no orbital, as between the atoms. Most metals' empty p shells aren't projected on, so their neighbours' counts and shares take in part of that weight.", "The empty d shell of Ca is projected on for the shares, and not for the counts.", "The d shell of Ca is wide enough to take in part of the neighbours' states, so its weight at the Fermi level can be too high."], "structure": {"cell": {"a": 11.487, "b": 4.191, "c": 8.483, "beta": 98.31}, "sites": [["Ca", "2a", 0, 0, 0], ["Ca", "4i", 0.3284, 0, 0.3366], ["Ga", "4i", 0.0316, 0, 0.3687], ["Ga", "4i", 0.2634, 0, 0.9354], ["Ge", "4i", 0.3802, 0, 0.7142]], "relaxed_in": "r²SCAN", "starting_structure": "a calculated one from the Alexandria database"}, "values": {"filled_shells": {"Ga 4s": {"electrons_per_atom": 1.1, "centre_eV": -7.16, "lower_mark_eV": -10.3, "upper_mark_eV": -3.2}, "Ga 4p": {"electrons_per_atom": 2.6, "centre_eV": -3.03, "lower_mark_eV": -8.2, "upper_mark_eV": -0.7}, "Ge 4s": {"electrons_per_atom": 1.3, "centre_eV": -9.17, "lower_mark_eV": -10.7, "upper_mark_eV": -4.8}, "Ge 4p": {"electrons_per_atom": 3.4, "centre_eV": -2.99, "lower_mark_eV": -6.8, "upper_mark_eV": -1.1}}, "states_at_the_fermi_level_per_eV_per_atom": 0.24, "mean_states_per_eV_per_atom_in_ranges_from_the_fermi_level": {"−1.5 to 0 eV": 0.34, "−0.3 to 0 eV": 0.22, "0 to 0.3 eV": 0.25, "0 to 1.5 eV": 0.33}, "shares_at_the_fermi_level_percent": {"Ca 3d": 41, "Ga 4p": 39, "Ge 4p": 11, "Ga 4s": 4, "Ge 4s": 1, "the rest": 4}, "states_at_the_fermi_level_per_eV_per_atom_of_its_element": {"Ca 3d": 0.29, "Ga 4s": 0.019, "Ga 4p": 0.21, "Ge 4s": 0.01, "Ge 4p": 0.12}}, "ground_state": {"method": "r²SCAN", "program": "our DFT code", "energy_above_hull_meV_per_atom": 4, "magnetic_order": "none"}, "notes_on_the_results": {"notes": ["Within 1.5 eV of the Fermi level the density of states, per eV and atom and averaged over about 0.1 eV, is highest (0.45) at −0.85 eV. Within 1.5 eV of the Fermi level it is lowest (0.18) at −0.35 eV."]}, "run_times": {"this_property": ["Our DFT code, r²SCAN single point with density of states, 2 runs (9 atoms, 405 k-points, 2,312-point k-mesh for the density of states): 42 s each on 16 vCPUs (AMD EPYC).", "Of these, the runs added for the analysis of the shells (methods run: r²SCAN) used 11 vCPU-minutes.", "Of these, the runs added for the analysis of the Fermi level (methods run: r²SCAN) used 11 vCPU-minutes.", "A calculation may also rest on runs that weren't added for it."]}}